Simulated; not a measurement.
{"formula": "TaRu3", "space_group": "P6_3/mmc", "property": "phonon spectrum", "method": {"name": "harmonic phonons by finite displacements in r²SCAN", "program": "Our DFT code for the forces and phonopy 4.13 for the interpolation, with our own scripts for the force constants and sums", "known_error": "In our tests of r²SCAN, 11 of 136 crystals with a measured structure had an imaginary mode, and in 7 crystals whose lowest mode was at 20i to 73i cm⁻¹, VASP's lay within 9 cm⁻¹ of it."}, "notes": ["The force constants are from frozen waves at 4 distinct wavevectors, on a superlattice that is at least 8 Å across. The softest waves were calculated again with more k-points.", "The electrons are smeared by 0.15 eV, which weakens any anomaly that comes from the Fermi surface.", "The zone's boundary is listed only where a wave doubles the cell.", "In a metal an imaginary mode can depend on the functional: in our test on a compound without moments, one of about 70i cm⁻¹ in r²SCAN was a real 75 in PBEsol.", "The k-points can move a metal's low modes far: in our tests a denser mesh raised one by half in one metal, and made a large imaginary one real in another.", "A negative frequency is an imaginary one.", "The values leave out spin–orbit coupling."], "caution": "Some of these results are doubtful; see the notes after them.", "structure": {"cell": {"a": 5.554, "c": 4.35}, "sites": [["Ta", "2c", "1/3", "2/3", 0.25], ["Ru", "6h", 0.8336, 0.6672, 0.25]], "relaxed_in": "r²SCAN", "starting_structure": "a calculated one from the Materials Project"}, "values": {"has_imaginary_modes": true, "most_imaginary_frequency_cm-1": -14, "most_imaginary_at": "L", "highest_frequency_cm-1": 233, "optical_frequencies_at_gamma_cm-1": [47, 67, 67, 111, 111, 131, 131, 132, 138, 138, 143, 148, 176, 176, 181, 181, 198, 204, 204, 209, 231], "frequencies_at_zone_boundary_cm-1": {"L": [-14, -14, 72, 72, 88, 88, 129, 129, 145, 145, 146, 146, 172, 172, 180, 180, 201, 201, 207, 207, 211, 211, 226, 226], "M": [48, 57, 84, 85, 108, 114, 117, 123, 126, 150, 152, 156, 164, 169, 170, 171, 174, 178, 190, 190, 191, 209, 213, 215], "A": [58, 58, 61, 61, 61, 61, 121, 121, 121, 121, 140, 140, 155, 155, 155, 155, 192, 192, 206, 206, 206, 206, 227, 227]}, "dispersion_cm-1": {"(ζ, 0, 0)": {"ζ = 0": [0, 0, 0, 47, 67, 67, 111, 111, 131, 131, 132, 138, 138, 143, 148, 176, 176, 181, 181, 198, 204, 204, 209, 231], "ζ = 1/8*": [21, 24, 49, 51, 69, 74, 111, 116, 132, 138, 138, 138, 139, 144, 147, 177, 178, 178, 180, 198, 203, 204, 209, 231], "ζ = 1/4*": [39, 44, 61, 73, 87, 93, 112, 130, 130, 136, 142, 147, 149, 152, 156, 171, 177, 179, 182, 196, 200, 206, 209, 229], "ζ = 3/8*": [47, 54, 76, 80, 102, 112, 113, 126, 131, 146, 150, 151, 159, 162, 166, 172, 176, 179, 183, 195, 195, 208, 209, 223], "ζ = 1/2": [48, 57, 84, 85, 108, 114, 117, 123, 126, 150, 152, 156, 164, 169, 170, 171, 174, 178, 190, 190, 191, 209, 213, 215]}, "(ζ, ζ, 0)": {"ζ = 0": [0, 0, 0, 47, 67, 67, 111, 111, 131, 131, 132, 138, 138, 143, 148, 176, 176, 181, 181, 198, 204, 204, 209, 231], "ζ = 1/6*": [48, 56, 61, 72, 90, 99, 116, 129, 134, 141, 144, 144, 147, 156, 164, 169, 175, 179, 184, 195, 200, 206, 209, 228], "ζ = 1/4*": [70, 70, 78, 80, 97, 105, 123, 127, 145, 150, 151, 151, 153, 161, 167, 171, 177, 180, 187, 192, 200, 206, 209, 219], "ζ = 1/3*": [78, 78, 91, 91, 92, 97, 113, 136, 152, 154, 154, 158, 158, 160, 160, 168, 168, 189, 189, 195, 205, 205, 208, 209], "ζ = 1/2": [48, 57, 84, 85, 108, 114, 117, 123, 126, 150, 152, 156, 164, 169, 170, 171, 174, 178, 190, 190, 191, 209, 213, 215]}, "(0, 0, ζ)": {"ζ = 0": [0, 0, 0, 47, 67, 67, 111, 111, 131, 131, 132, 138, 138, 143, 148, 176, 176, 181, 181, 198, 204, 204, 209, 231], "ζ = 1/8*": [21, 21, 45, 62, 69, 69, 109, 109, 131, 131, 133, 140, 143, 143, 143, 167, 167, 190, 190, 200, 204, 204, 211, 232], "ζ = 1/4*": [38, 38, 38, 72, 72, 107, 109, 109, 130, 130, 130, 135, 142, 150, 150, 158, 158, 198, 198, 204, 205, 205, 215, 233], "ζ = 3/8*": [38, 51, 51, 70, 70, 87, 114, 114, 128, 128, 138, 142, 154, 154, 154, 154, 165, 204, 204, 204, 206, 206, 220, 231], "ζ = 1/2": [58, 58, 61, 61, 61, 61, 121, 121, 121, 121, 140, 140, 155, 155, 155, 155, 192, 192, 206, 206, 206, 206, 227, 227]}}, "density_of_states": {"bin_width_cm-1": 20, "percent_of_modes": [0, 2, 4, 9, 8, 4, 11, 17, 13, 10, 15, 5], "percent_imaginary": 0.6}, "mean_frequency_cm-1": null, "zero_point_energy_meV_per_atom": null, "vibrational_entropy_J_per_K_mol_atoms": null, "isochoric_heat_capacity_J_per_K_mol_atoms": null}, "ground_state": {"method": "r²SCAN", "program": "our DFT code", "energy_above_hull_meV_per_atom": 76, "magnetic_order": "none"}, "notes_on_the_results": {"notes": ["There are imaginary modes at 1 of the 4 wavevectors that were calculated. The lowest calculated mode is 14i cm⁻¹ at L. It has 81% of its kinetic energy on Ta and 19% on Ru, and moves the atoms mostly along c. Ta moves furthest. So the crystal, as calculated, would probably distort at 0 K, unless zero-point motion prevents it. Heat can make such a structure stable, which harmonic phonons can't show. The interpolation between the waves goes down to 28i cm⁻¹, which may be its own error.", "The sums over the modes don't count as values, since they need every mode to be real. With every imaginary mode, which is 0.6% of all, taken as a real one of the same size, the sums over the zone give a mean frequency of 147 cm⁻¹, a zero-point energy of 27.3 meV per atom, and at 298 K an entropy of 36.5 and a heat capacity of 23.8 J/(K·mol of atoms).", "The dispersion's lines are in the reciprocal axes of the conventional cell, and run from Γ up to the wave that doubles the primitive cell. A point with * is interpolated, which is least sure for the lowest branches, and can make a real mode imaginary. On a superlattice under 10 Å across, a low mode with * can be off by half or more, as one was in our test of HfVGe. Here the interpolation may well make the lowest modes too soft.", "The remaining notes are on the crystal's structure and ground state.", "Another structure of this formula, one from the Materials Project in space group Pm-3m, lies 11 meV per atom below the crystal."]}, "run_times": {"this_property": ["Our DFT code, r²SCAN single point (8 atoms, 1,200 k-points): 27 s on 4 vCPUs (Intel Xeon).", "Our DFT code, r²SCAN single point, 19 runs: from 17 s (8 atoms, 3,072 k-points) to 6.4 min (16 atoms, 1,536 k-points) on 16 vCPUs, summing to 43 min.", "phonopy, phonon spectrum and thermal properties from given force constants (8 atoms): 2 s on 4 vCPUs (AMD EPYC).", "phonopy, phonon density of states from given force constants (8 atoms): 1 s on 4 vCPUs (AMD EPYC).", "phonopy, phonon dispersion from given force constants (8 atoms): 1 s on 4 vCPUs (AMD EPYC).", "Together these used 11 vCPU-hours."]}}